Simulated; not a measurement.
{"formula": "CaY2F8", "space_group": "Fmm2", "property": "band gap", "method": {"name": "HSE06, without phonons or spin–orbit coupling, but for the values that name the coupling", "program": "dft"}, "notes": ["HSE06's band edges were sought on its k-mesh, at points where the ground state's bands lie at or near their edges, and where its own levels pointed to a narrower gap. So a place that symmetry doesn't fix is usually taken from those bands, and is only rough.", "Coordinates of k are in the reciprocal axes of the conventional cell."], "values": {"band_gap_eV": 9.5, "gap_type": "indirect, but nearly direct", "valence_top_at": "near k = (0.67, 0, 0)", "conduction_bottom_at": "Γ", "least_direct_gap_eV": 9.52, "least_direct_gap_at": "Γ", "band_gap_with_spin_orbit_eV": 9.5}, "structure": {"cell": {"a": 7.135, "b": 10.721, "c": 8.369}, "sites": [["Ca", "4a", 0, 0, 0], ["Y", "8c", 0, 0.1791, 0.4068], ["F", "4a", 0, 0, 0.2593], ["F", "4a", 0, 0, 0.5527], ["F", "8c", 0, 0.2281, 0.1462], ["F", "16e", 0.1922, 0.1404, 0.8957]], "relaxed_in": "r²SCAN", "starting_structure": "a calculated one from the Alexandria database"}, "ground_state": {"method": "r²SCAN", "program": "dft", "energy_above_hull_meV_per_atom": 52, "band_gap_eV": 8.11, "magnetic_order": "none"}, "notes_on_the_results": {"notes": ["Spin–orbit coupling doesn't change the gap in r²SCAN on this structure, and so is taken not to change HSE06's."], "on_the_method": {"known_error": "In our tests on 19 halides to which it gave over 6 eV, HSE06 was 2 eV narrower than the measured gap on average."}}, "run_times": {"this_property": ["HSE06 single point with band energies (11 atoms, 45 k-points, bands at 7 k-points): 26 s on 16 vCPUs (AMD EPYC).", "r²SCAN+SOC single point with band energies (11 atoms, 75 k-points, with a search for the band edges over many further k-points): 26 s on 16 vCPUs (AMD EPYC).", "Together these used 14 vCPU-minutes.", "Of these, the runs added for a study of the band edges with spin–orbit coupling (methods run: r²SCAN+SOC) used 6.9 vCPU-minutes.", "A calculation may also rest on runs that weren't added for it."]}}